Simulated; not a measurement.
{"formula": "SrCrF5", "space_group": "C2/c", "property": "infrared spectrum", "method": {"name": "r²SCAN+U (U = 1 eV on Cr), from the harmonic vibrations at Γ and the Born charges, with those charges from Berry phases, and with the electronic permittivity in HSE06", "program": "dft", "known_error": "In our tests of r²SCAN on 200 measured infrared and Raman lines of 41 crystals, half of the frequencies were within 1.6% and nine in ten within 7%, soft ones worst, but no intensity was compared with a measurement; none of those tests was on a magnet."}, "notes": ["In our tests HSE06's electronic permittivity was 5% below the measured one in MnO, and 7 to 25% below PBEsol+U's in four oxides.", "By symmetry, the optical modes are 8Ag + 10Bg, seen in Raman spectra alone; and 10Au + 11Bu, seen in infrared spectra alone.", "Only a few kinds of bond are examined in naming a mode's motion, so it may also stretch others.", "The lines are at their harmonic, transverse frequencies. Stability away from Γ wasn't calculated. Intensities are areas, averaged over directions and for a mole of the formula as it's written. A relative one has the largest as 100, and is null where symmetry forbids the line. Brackets give the direction of the field that is absorbed. Only the main shares of the kinetic energy are given.", "The remaining notes are on the crystal's structure and ground state.", "In our tests on five chlorides and bromides, the gap in r²SCAN with a U was up to 1.5 eV too narrow. We have tested no fluoride, whose gap may be several eV too narrow.", "r²SCAN+U can choose the wrong magnetic order, or give one to a crystal that really has none."], "caution": "The crystal's structure or ground state is in some doubt; see the notes after the results.", "structure": {"cell": {"a": 9.304, "b": 6.719, "c": 7.722, "beta": 114.6}, "sites": [["Sr", "4e", 0, 0.4531, 0.25], ["Cr", "4a", 0, 0, 0], ["F", "4e", 0, 0.0628, 0.25], ["F", "8f", 0.0124, 0.282, 0.9723], ["F", "8f", 0.2209, 0.0203, 0.613]], "relaxed_in": "r²SCAN+U (U = 1 eV on Cr)", "starting_structure": "a calculated one from the Alexandria database"}, "values": {"infrared_active_lines": 21, "strongest_line_cm-1": 568, "its_intensity_km_per_mol": 686, "total_intensity_km_per_mol": 2155, "highest_polar_longitudinal_frequency_cm-1": 692, "lines": [{"frequency_cm-1": 32, "symmetry": "Bg", "relative_intensity": null, "raman_active": true, "kinetic_energy": "F 100%"}, {"frequency_cm-1": 50, "symmetry": "Bg", "relative_intensity": null, "raman_active": true, "kinetic_energy": "F 99%"}, {"frequency_cm-1": 52, "symmetry": "Ag", "relative_intensity": null, "raman_active": true, "kinetic_energy": "F 100%"}, {"frequency_cm-1": 112, "symmetry": "Bu (⊥ b)", "relative_intensity": 5, "raman_active": false, "kinetic_energy": "F 49%, Sr 39%"}, {"frequency_cm-1": 118, "symmetry": "Ag", "relative_intensity": null, "raman_active": true, "kinetic_energy": "Sr 90%"}, {"frequency_cm-1": 126, "symmetry": "Bu (⊥ b)", "relative_intensity": 0, "raman_active": false, "kinetic_energy": "F 77%, Cr 17%"}, {"frequency_cm-1": 138, "symmetry": "Au (∥ b)", "relative_intensity": 3, "raman_active": false, "kinetic_energy": "F 76%"}, {"frequency_cm-1": 147, "symmetry": "Ag", "relative_intensity": null, "raman_active": true, "kinetic_energy": "F 100%"}, {"frequency_cm-1": 147, "symmetry": "Bg", "relative_intensity": null, "raman_active": true, "kinetic_energy": "Sr 98%"}, {"frequency_cm-1": 159, "symmetry": "Au (∥ b)", "relative_intensity": 10, "raman_active": false, "kinetic_energy": "F 72%, Sr 26%"}, {"frequency_cm-1": 174, "symmetry": "Au (∥ b)", "relative_intensity": 4, "raman_active": false, "kinetic_energy": "F 77%, Cr 16%"}, {"frequency_cm-1": 185, "symmetry": "Bu (⊥ b)", "relative_intensity": 16, "raman_active": false, "kinetic_energy": "Sr 53%, F 42%"}, {"frequency_cm-1": 187, "symmetry": "Bg", "relative_intensity": null, "raman_active": true, "kinetic_energy": "Sr 89%"}, {"frequency_cm-1": 200, "symmetry": "Ag", "relative_intensity": null, "raman_active": true, "kinetic_energy": "F 94%"}, {"frequency_cm-1": 208, "symmetry": "Bu (⊥ b)", "relative_intensity": 0, "raman_active": false, "kinetic_energy": "F 97%"}, {"frequency_cm-1": 220, "symmetry": "Bu (⊥ b)", "relative_intensity": 0, "raman_active": false, "kinetic_energy": "F 57%, Cr 31%"}, {"frequency_cm-1": 225, "symmetry": "Au (∥ b)", "relative_intensity": 4, "raman_active": false, "kinetic_energy": "F 75%, Sr 16%"}, {"frequency_cm-1": 232, "symmetry": "Ag", "relative_intensity": null, "raman_active": true, "kinetic_energy": "F 100%"}, {"frequency_cm-1": 246, "symmetry": "Bg", "relative_intensity": null, "raman_active": true, "kinetic_energy": "F 99%"}, {"frequency_cm-1": 255, "symmetry": "Bg", "relative_intensity": null, "raman_active": true, "kinetic_energy": "F 100%"}, {"frequency_cm-1": 260, "symmetry": "Bu (⊥ b)", "relative_intensity": 3, "raman_active": false, "kinetic_energy": "F 74%, Cr 24%"}, {"frequency_cm-1": 263, "symmetry": "Bg", "relative_intensity": null, "raman_active": true, "kinetic_energy": "F 92%"}, {"frequency_cm-1": 272, "symmetry": "Au (∥ b)", "relative_intensity": 0, "raman_active": false, "kinetic_energy": "F 83%, Cr 17%"}, {"frequency_cm-1": 279, "symmetry": "Au (∥ b)", "relative_intensity": 0, "raman_active": false, "kinetic_energy": "F 66%, Cr 34%"}, {"frequency_cm-1": 306, "symmetry": "Ag", "relative_intensity": null, "raman_active": true, "kinetic_energy": "F 97%"}, {"frequency_cm-1": 308, "symmetry": "Bu (⊥ b)", "relative_intensity": 33, "raman_active": false, "kinetic_energy": "F 67%, Cr 27%"}, {"frequency_cm-1": 309, "symmetry": "Bu (⊥ b)", "relative_intensity": 2, "raman_active": false, "kinetic_energy": "F 63%, Cr 31%"}, {"frequency_cm-1": 313, "symmetry": "Au (∥ b)", "relative_intensity": 0, "raman_active": false, "kinetic_energy": "F 67%, Cr 31%"}, {"frequency_cm-1": 414, "symmetry": "Au (∥ b)", "relative_intensity": 2, "raman_active": false, "kinetic_energy": "Cr 70%, F 29%"}, {"frequency_cm-1": 456, "symmetry": "Bu (⊥ b)", "relative_intensity": 52, "raman_active": false, "kinetic_energy": "F 82%, Cr 18%", "motion": "stretches Cr–F"}, {"frequency_cm-1": 456, "symmetry": "Bg", "relative_intensity": null, "raman_active": true, "kinetic_energy": "F 100%", "motion": "stretches Cr–F"}, {"frequency_cm-1": 472, "symmetry": "Ag", "relative_intensity": null, "raman_active": true, "kinetic_energy": "F 100%", "motion": "stretches Cr–F"}, {"frequency_cm-1": 488, "symmetry": "Bg", "relative_intensity": null, "raman_active": true, "kinetic_energy": "F 99%", "motion": "stretches Cr–F"}, {"frequency_cm-1": 504, "symmetry": "Bu (⊥ b)", "relative_intensity": 2, "raman_active": false, "kinetic_energy": "F 55%, Cr 45%", "motion": "stretches Cr–F"}, {"frequency_cm-1": 506, "symmetry": "Au (∥ b)", "relative_intensity": 72, "raman_active": false, "kinetic_energy": "F 53%, Cr 47%", "motion": "stretches Cr–F"}, {"frequency_cm-1": 568, "symmetry": "Bu (⊥ b)", "relative_intensity": 100, "raman_active": false, "kinetic_energy": "F 58%, Cr 42%", "motion": "stretches Cr–F"}, {"frequency_cm-1": 577, "symmetry": "Ag", "relative_intensity": null, "raman_active": true, "kinetic_energy": "F 100%", "motion": "stretches Cr–F"}, {"frequency_cm-1": 592, "symmetry": "Bg", "relative_intensity": null, "raman_active": true, "kinetic_energy": "F 99%", "motion": "stretches Cr–F"}, {"frequency_cm-1": 596, "symmetry": "Au (∥ b)", "relative_intensity": 2, "raman_active": false, "kinetic_energy": "F 62%, Cr 38%", "motion": "stretches Cr–F"}]}, "ground_state": {"method": "r²SCAN+U", "program": "dft", "energy_above_hull_meV_per_atom": 25, "magnetic_order": "antiferromagnetic"}, "notes_on_the_results": {"notes": ["The Born charges, as means over directions and each element's atoms, are 2.54 for Sr, 3.20 for Cr and −1.15 for F. A line's dipole needn't follow from the mean Born charges, since their principal values run from −2.24 to −0.46 for F.", "The remaining notes are on the crystal's structure and ground state.", "The crystal lies 25 meV per atom above another structure of this formula, one built by analogy with a form of BaCrF₅, in space group P2_12_12_1.", "In rougher runs, whose k-points may differ, another magnetic order lies only 2.7 meV per Cr above the one that is given, and has a gap in r²SCAN+U that is about 0.4 eV narrower."]}, "run_times": {"this_property": ["r²SCAN+U finite-difference Γ-point phonons with their ground state (14 atoms, 48 k-points, spin-polarised): 3.6 min on 16 vCPUs (AMD EPYC).", "r²SCAN+U single point with Berry-phase polarisation, 22 runs (14 atoms, 48 k-points, spin-polarised): 18 to 39 s each on 4 vCPUs (AMD EPYC), summing to 11 min.", "HSE06 single point (14 atoms, 12 k-points, spin-polarised): 15 s on 16 vCPUs (AMD EPYC).", "HSE06 DFPT permittivity and Born charges with their ground state (14 atoms, 12 k-points, further k-points of its own for the field's response, spin-polarised): 5.2 min on 16 vCPUs (AMD EPYC).", "Together these used 3.1 vCPU-hours."]}}